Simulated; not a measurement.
{"formula": "KMnAlH6", "space_group": "P-6m2", "property": "refractive index and optical absorption", "method": {"name": "r²SCAN by independent particles, moved to HSE06's gap, without excitons, local fields, phonons or spin–orbit coupling", "program": "dft", "known_error": "We have no test on magnets, and in our tests on 54 other crystals with direct gaps over 1.2 eV, it missed the refractive index measured below the gap by 3% on average."}, "notes": ["The onsets share the error of HSE06's gap. In our tests on 44 magnetic insulators of 3d metals, HSE06 missed the measured gap, mostly an edge of absorption, by 0.7 eV on average, and was usually too wide.", "The remaining notes are on the crystal's structure and ground state.", "r²SCAN can choose the wrong magnetic order, or give one to a crystal that really has none."], "caution": "Some of these results are doubtful; see the notes after them.", "values": {"refractive_index_at_long_wavelengths": 2.04, "electronic_permittivity": 4.17, "refractive_index_at_589_nm": 2.21, "refractive_index_at_589_nm_by_polarisation": {"across c": 2.37, "along c": 1.86}, "birefringence_at_long_wavelengths": 0.343, "birefringence_at_589_nm": 0.549, "abbe_number": null, "onset_of_direct_absorption_at_1_per_μm_eV": 2.55, "onset_above_band_gap_eV": 0.26, "onset_of_direct_absorption_at_10_per_μm_eV": 2.64, "direct_absorption_at_589_nm_per_μm": 0, "efficiency_of_an_ideal_solar_cell_0.5_μm_thick_by_direct_absorption_percent": 10.4}, "structure": {"cell": {"a": 4.43, "c": 5.464}, "sites": [["K", "1a", 0, 0, 0], ["Mn", "1d", "1/3", "2/3", 0.5], ["Al", "1f", "2/3", "1/3", 0.5], ["H", "6n", 0.4847, 0.5153, 0.2946]], "relaxed_in": "r²SCAN", "starting_structure": "a calculated one from the Alexandria database"}, "ground_state": {"method": "r²SCAN", "program": "dft", "energy_above_hull_meV_per_atom": 32, "magnetic_order": "antiferromagnetic"}, "notes_on_the_results": {"notes": ["Every transition is moved up by 1.46 eV, which makes the least direct gap 2.43 eV, as in HSE06. The band gap in HSE06 is 2.29 eV, and without phonons nothing is absorbed between the two.", "The transition across r²SCAN's least direct gap is forbidden or nearly so: its Kane energy 2|p|²/m is under 0.01 eV. The first transition at that point whose mean Kane energy is 1 eV or more lies 2.93 eV higher.", "Some polarisation reaches 1 per μm at 2.54 eV, and at 2.68 eV all of them do, a spread of 0.14 eV. By axis, it is first reached at 2.55 eV across c and 2.56 eV along c.", "Up to 9 eV, the mean ε₂, smoothed by 0.1 eV, has 5 peaks, of which the lowest in energy and the most prominent are 3.5 at 3.4 eV, 1.5 at 4.2 eV, 4.1 at 6.4 eV and 6.0 at 7.2 eV.", "The mean index rises by 0.4195 from 656 to 486 nm, for an Abbe number of 2.9, which doesn't count, since the crystal absorbs at or near those wavelengths.", "Sunlight (AM1.5G) offers 9.1 mA/cm² above the band gap of 2.29 eV, of which a film 500 nm thick on a mirror, with no reflection at its front, absorbs 5.7 by direct transitions. With only the radiative loss of a perfect absorber with that gap, a film's efficiency would be 10.4%. That is as uncertain as the absorption near the edge.", "The shift exceeds the gap that it corrects, so the strength of the absorption near the edge is uncertain. Where that absorption is strong, the index is uncertain too, even at long wavelengths. In a magnet one shift for all transitions is crude, and those within an ion's own shell, which colour many such crystals, are missing. Its magnetic order, with its orbitals, has less symmetry than the given structure, and so adds to any difference between polarisations. Domains, or warmth, would average that part out.", "The order of its spins splits polarisations that the given structure makes alike, so the spread of the onsets is unsure, and the birefringence may owe something to that order.", "The remaining notes are on the crystal's structure and ground state.", "In its magnetic order, a distortion strains the crystal by up to 2.6% and shifts atoms by up to 0.06 Å, which is averaged out in the structure that is given.", "Without a U, the gap in r²SCAN of a compound with moments on an open d shell can be several times too narrow."]}, "run_times": {"this_property": ["HSE06 single point with band energies (18 atoms, 45 k-points, bands at 6 k-points, spin-polarised): 33 s on 16 vCPUs (Intel Xeon).", "r²SCAN single point with independent-particle optics (18 atoms, 256 k-points, 128-point k-mesh for the optics, 88 bands, k·p interpolation between the k-points, spin-polarised): 43 s on 16 vCPUs (Intel Xeon).", "r²SCAN single point with independent-particle optics (18 atoms, 256 k-points, 1 k-point for the optics, 33 empty bands, spin-polarised): 23 s on 16 vCPUs (Intel Xeon).", "Together these used 26 vCPU-minutes."]}}